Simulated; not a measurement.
{"formula": "RbYSe4", "space_group": "P4/nbm", "property": "effective masses", "method": {"name": "r²SCAN+rVV10 without spin–orbit coupling or phonons, as the bare bands' conductivity masses, averaged over each edge's carriers at 300 K", "program": "The DFT code and BoltzTraP2 26.3.1", "known_error": "In our tests against HSE06 with spin–orbit coupling, r²SCAN's mean masses were 8% off for the electrons of 12 semiconductors and 13% off for the holes of nine, which were mostly too light."}, "notes": ["A carrier's mass is the harmonic mean over directions.", "The distance to the next band is the least at one k-point, among the states within 0.1 eV of the edge.", "Values are capped at 50 mₑ. A heavier mass is only rough, and the interpolation's noise can make it far too light.", "Coordinates of k are in the reciprocal axes of the conventional cell."], "caution": "The crystal's structure or ground state is in some doubt; see the notes after the results.", "values": {"electron_mass_mₑ": 0.51, "electron_masses_by_direction_mₑ": {"in the ab plane": 0.36, "along c": 3.5}, "electron_density_of_states_mass_mₑ": 2.2, "effective_density_of_conduction_states_at_300_K_per_cm3": 8e+19, "conduction_bottom_at": "near k = (0.28, 0.28, 0.01)", "distance_to_the_next_conduction_band_eV": 0.26, "hole_mass_mₑ": 0.46, "hole_masses_by_direction_mₑ": {"in the ab plane": 0.31, "along c": "over 50"}, "hole_density_of_states_mass_mₑ": 1.1, "effective_density_of_valence_states_at_300_K_per_cm3": 2.8e+19, "valence_top_at": "Γ", "distance_to_the_next_valence_band_eV": 0.72}, "structure": {"origin_choice": 2, "cell": {"a": 6.258, "c": 8.495}, "sites": [["Rb", "2a", 0.25, 0.25, 0], ["Y", "2b", 0.25, 0.25, 0.5], ["Se", "8m", 0.1144, 0.8856, 0.2989]], "relaxed_in": "r²SCAN+rVV10", "starting_structure": "a calculated one, made by putting other elements into a structure from the Materials Project or the Crystallography Open Database and relaxing it with the learned potential PET-OMat"}, "ground_state": {"method": "r²SCAN+rVV10", "program": "dft", "energy_above_hull_meV_per_atom": 0, "magnetic_order": "none"}, "notes_on_the_results": {"notes": ["Holes, whose edge lies at Γ: 0.31 mₑ in the ab plane and 66 along c, with a harmonic mean of 0.46. Their density-of-states mass, with all bands and valleys, is 1.07 mₑ. At the edge's own wavevector, the next band lies 0.80 eV lower. Among the states within 0.1 eV of the edge, that vertical distance falls to about 0.72 eV.", "The remaining notes are on the crystal's structure and ground state.", "At its size, the gap in r²SCAN+rVV10 is typically 20 to 40% too narrow, by our tests, and can be under half the real one."]}, "run_times": {"this_property": ["r²SCAN+rVV10 single point with band energies, 2 runs (12 atoms, 64 k-points): 15 s (bands at 1 k-point) and 17 s (bands at 24 k-points) on 4 vCPUs (Intel Xeon).", "r²SCAN+rVV10 single point with band energies, 5 runs (12 atoms, 64 k-points): from 21 s (bands at 247 k-points) to 39 s (bands at 253 k-points) on 16 vCPUs (Intel Xeon), summing to 2.4 min.", "BoltzTraP2, band interpolation and Boltzmann transport (12 atoms, 5 bands, 629 irreducible k-points): 8 s on 4 vCPUs (AMD EPYC).", "Together these used 42 vCPU-minutes."]}}